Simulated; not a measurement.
{"formula": "GeVMoO6", "space_group": "Pc", "property": "piezoelectric response", "method": {"name": "r²SCAN+U (U = 1 eV on V and 2.7 eV on Mo), from the Berry phases and stresses of strained cells, the Born charges and the vibrations at Γ, at 0 K, with those charges from Berry phases, and with the electronic permittivity in HSE06, in its magnetic order", "program": "dft", "known_error": "In our tests of r²SCAN on three crystals like wurtzite, d₃₃ was 2 to 20% from the measured one, and a soft crystal's coefficients, or those whose electrons' and atoms' parts largely cancel, can be much further off; none of those tests was on a magnet."}, "notes": ["Perturbation theory here doesn't take r²SCAN with spin, so the electronic permittivity, on which k² and g rest in part, is HSE06's. In our tests HSE06's electronic permittivity was 5% below the measured one in MnO, and 7 to 25% below PBEsol+U's in four oxides.", "The coefficients are the independent ones of one domain, in Voigt's notation, with x along a and y in the plane of a and b. e is for a held strain, and d for a free crystal. Both change sign in the inverted crystal.", "The remaining notes are on the crystal's structure and ground state.", "The gap in r²SCAN+U may be too narrow, but a U on Mo or W can also open a gap in a crystal that is really a metal.", "r²SCAN+U can choose the wrong magnetic order, or give one to a crystal that really has none.", "A U can give moments to a compound with one d electron that really has none, as it does the metal SrVO₃, and VO₂, whose ions really pair.", "With a U, an order of the d orbitals can distort a crystal far more than it really does."], "values": {"largest_longitudinal_e_C_per_m2": 1.53, "largest_longitudinal_d_pC_per_N": 3.8, "largest_shear_d_pC_per_N": 6.2, "size_of_hydrostatic_d_pC_per_N": 2.8, "largest_longitudinal_g_mV_m_per_N": 15.3, "largest_thickness_coupling_k2_percent": 2.1, "largest_shear_thickness_coupling_k2_percent": 2.7, "largest_clamped_film_e31f_C_per_m2": 0.64, "largest_harvesting_figure_GPa": 1.7, "e_C_per_m2": {"e11": -0.81, "e12": -0.76, "e13": -0.18, "e15": 0.27, "e24": 0.32, "e26": -1.22, "e31": 0.31, "e32": 0.34, "e33": -0.14, "e35": -0.12}, "d_pC_per_N": {"d11": -2.0, "d12": -1.7, "d13": 1.1, "d15": 2.0, "d24": 2.6, "d26": -5.6, "d31": 0.8, "d32": 1.1, "d33": -1.1, "d35": -0.9}, "elastic_constants_GPa": {"C11": 323, "C12": 202, "C13": 178, "C22": 320, "C23": 177, "C33": 455, "C44": 134, "C55": 133, "C66": 220, "C15": -7.9, "C25": 1.5, "C35": -3.2, "C46": 5.2}}, "structure": {"cell": {"a": 4.525, "b": 4.526, "c": 10.027, "beta": 116.26}, "sites": [["Ge", "2a", 0, 0.2483, 0], ["V", "2a", 0.3226, 0.2549, 0.3331], ["Mo", "2a", 0.6647, 0.2516, 0.6645], ["O", "2a", 0.0475, 0.4571, 0.843], ["O", "2a", 0.2899, 0.0378, 0.4919], ["O", "2a", 0.3537, 0.4352, 0.1621], ["O", "2a", 0.6463, 0.0575, 0.8391], ["O", "2a", 0.7045, 0.4502, 0.4959], ["O", "2a", 0.9787, 0.0583, 0.1631]], "relaxed_in": "r²SCAN+U (U = 1 eV on V and 2.7 eV on Mo)", "starting_structure": "a calculated one from the Alexandria database"}, "ground_state": {"method": "r²SCAN+U", "program": "dft", "energy_above_hull_meV_per_atom": 16, "magnetic_order": "antiferromagnetic"}, "notes_on_the_results": {"notes": ["The longitudinal e is largest in size along (x, y, z) = (−0.65, 0.73, 0.21), at +1.53 C/m². Of that, +0.03 comes from the electrons with the atoms held, and +1.50 from the atoms' shifts.", "A plate's most nearly longitudinal thickness vibration has a coupling k² of up to 2.1%, with the plate's normal along (x, y, z) = (−0.58, 0.79, 0.21). Along it, the static permittivity with the cell held is 26.9, and the stiffness against stretching is 463 GPa. A shear thickness vibration's k² is up to 2.7%, with the normal along b. Its motion is along (x, y, z) = (1.00, 0.00, 0.04), with an e of 1.20 C/m² in size and a stiffness at zero field of 220 GPa. The static permittivity along that normal is 26.5.", "In a film that its substrate holds in the plane, the transverse coefficient e₃₁,f, which is the charge on its faces for a stretch in the plane, is up to 0.64 C/m² in size, with the film's normal along (x, y, z) = (−0.41, 0.84, 0.34). With that normal, e₃₁,f is −0.64 C/m² for a stretch along (x, y, z) = (−0.40, −0.51, 0.77), against −0.29 for one across that. Of the −0.64, −0.07 comes from the electrons with the atoms held, and −0.57 from the atoms' shifts, to which the vibration at 289 cm⁻¹ (72% O and 16% Ge, by kinetic energy) gives −0.38. The harvesting figure e₃₁,f²/ε is up to 1.7 GPa, with the normal along (x, y, z) = (−0.40, 0.85, 0.35), where the film's relative permittivity is 27.6.", "In size, the largest longitudinal d is 3.8 pC/N, along (x, y, z) = (−0.64, 0.73, 0.25). The largest voltage coefficient g of a plate with electrodes on its faces, which is d over the free crystal's permittivity, both along its normal, is 15.3 mV m/N, along (x, y, z) = (−0.65, 0.73, 0.22). The largest shear coefficient of any cut is 6.2 pC/N in size, with the field along b, and the shear in a plane that contains the field. The hydrostatic coefficient, which is the polarisation that an equal pressure on all sides gives, is 2.8 pC/N in size.", "For comparison, the crystal was relaxed again and calculated wholly in PBEsol, with a U of 4.38 eV on Mo and 2.4 eV on V. Its volume there is the same. Its gap on the k-mesh is then 0.88 eV. That gives a largest longitudinal e of 1.40 C/m² and d of 3.6 pC/N. That relaxation, and any run in PBEsol with phonons or Berry phases, count in this record's times, but not in its values.", "The remaining notes are on the crystal's structure and ground state.", "The crystal's relaxation began in space group P4_2nm with 18 atoms in the primitive cell, and didn't keep that symmetry."]}, "run_times": {"this_property": ["r²SCAN+U finite-difference Γ-point phonons with their ground state (18 atoms, 120 k-points, spin-polarised): 45 min on 16 vCPUs (Intel Xeon).", "r²SCAN+U single point with Berry-phase polarisation, 64 runs (18 atoms, spin-polarised): from 50 s to 3.3 min (both of those: 256 k-points) on 16 vCPUs, summing to 96 min.", "HSE06 single point (18 atoms, 48 k-points, spin-polarised): 8.9 min on 16 vCPUs (Intel Xeon).", "HSE06 DFPT permittivity and Born charges with their ground state (18 atoms, 48 k-points, further k-points of its own for the field's response, spin-polarised): 14 min on 32 vCPUs (Intel Xeon).", "PBEsol+U single point, 4 runs (18 atoms, spin-polarised): from 27 s (36 k-points, light settings) to 74 s (48 k-points) on 4 vCPUs (Intel Xeon), summing to 3.0 min.", "PBEsol+U single point (18 atoms, 256 k-points, spin-polarised): 45 s on 16 vCPUs (Intel Xeon).", "PBEsol+U search for the lowest filling of the orbitals, 2 runs (18 atoms, 18 k-points, spin-polarised, light settings): 50 s to 3.6 min each on 4 vCPUs (Intel Xeon).", "PBEsol+U relaxation, 2 runs (18 atoms, spin-polarised): 50 s (192 k-points, 2 steps) and 95 s (100 k-points, 8 steps) on 16 vCPUs (Intel Xeon).", "PBEsol+U single point with band energies, 3 runs (18 atoms, 192 k-points, spin-polarised): from 31 s (bands at 15 k-points) to 2.2 min (bands at 324 k-points) on 16 vCPUs (Intel Xeon), summing to 3.5 min.", "PBEsol+U DFPT Γ-point phonons, permittivity and Born charges with their ground state (18 atoms, 120 k-points, further k-points of its own for the field's response, spin-polarised): 6.8 min on 16 vCPUs (Intel Xeon).", "PBEsol+U single point with Berry-phase polarisation, 9 runs (18 atoms, 256 k-points, spin-polarised): 43 to 63 s each on 16 vCPUs (Intel Xeon), summing to 8.3 min.", "Together these used 54 vCPU-hours."]}}